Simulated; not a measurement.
{"formula": "La3BiO3", "space_group": "C2/m", "property": "vacancy", "of": {"defect": "O vacancy", "site": ["O", "4i", 0.341, 0, 0.9888], "charge": 0}, "method": {"name": "r²SCAN supercell, relaxed in a fixed cell", "program": "dft", "known_error": "In 25 pure metals the vacancy's energy was 0.3 eV from the measured one on average and up to 1.1 eV off, and O's in twelve oxides 0.8 eV and up to 1.9; no alloy or metallic compound was checked, and of magnetic compounds only two oxides, whose O vacancies were 0.3 and 0.9 eV too high."}, "notes": ["It is in a supercell of 70 atoms that repeats every 12.4 Å.", "In the compound the chemical potential of O is at most its element's, and wherever it is lower, the vacancy costs less by as much.", "Only the neutral defect was calculated, though in a crystal with a gap a charged one may cost less.", "An element's sites are numbered in the order in which the structure lists them.", "The values leave out spin–orbit coupling.", "The remaining notes are on the crystal's structure and ground state.", "With spin–orbit coupling a gap in r²SCAN is usually too narrow, so it needn't be nearer the real one than the gap without."], "structure": {"cell": {"a": 13.943, "b": 4.163, "c": 12.409, "beta": 118.79}, "sites": [["La", "4i", 0.1207, 0, 0.4427], ["La", "4i", 0.1285, 0, 0.9021], ["La", "4i", 0.3492, 0, 0.7954], ["Bi", "4i", 0.3768, 0, 0.3171], ["O", "4i", 0.0631, 0, 0.2009], ["O", "4i", 0.3105, 0, 0.5898], ["O", "4i", 0.341, 0, 0.9888]], "relaxed_in": "r²SCAN", "starting_structure": "a guess, made by putting other elements into another crystal's structure, and relaxing or resizing it with learned potentials"}, "values": {"formation_energy_with_its_atom_put_in_its_element_eV": 6.5, "the_same_with_no_atom_moved_eV": 6.73, "element_as": "O₂ molecules", "change_of_net_moment_muB": 0.0}, "ground_state": {"method": "r²SCAN", "program": "dft", "energy_above_hull_meV_per_atom": 0, "magnetic_order": "none"}, "notes_on_the_results": {"notes": ["Of the sites that DFT relaxed, the cheapest is O3.", "Relaxing moves the nearest atoms: 4 La by 0.10 Å outwards on average.", "The crystal's gap in r²SCAN is 0.83 eV, and the vacancy leaves no level deep in it, and no free electrons or holes. Its filled levels lie in the valence band or near it, so any electrons that it frees lie that low, which doesn't rule out a deep donor.", "A learned potential (PET-OMat) gave DFT its first guesses, and found no other low minimum by pushing the atoms around this vacancy. Also relaxed: O1, 0.10 eV higher (its largest move is O's 0.16 Å); O2, 0.26 eV higher (its largest move is La's 0.10 Å and its highest filled level lies about 0.2 eV above the valence band).", "The remaining notes are on the crystal's structure and ground state.", "At its size, the gap in r²SCAN is typically 20 to 40% too narrow, by our tests, and can be under half the real one."]}, "run_times": {"this_property": ["The learned potential PET-OMat, relaxations of a supercell with a vacancy (69 atoms, 3 defect positions): 55 s on 16 vCPUs (Intel Xeon).", "r²SCAN relaxation in a fixed cell, 6 runs (8 k-points): from 46 s (70 atoms, 5 steps) to 2.3 min (69 atoms, spin-polarised, 5 steps) on 16 vCPUs (AMD EPYC), summing to 8.1 min.", "r²SCAN single point, 11 runs (69 atoms): from 27 s (8 k-points) to 4.0 min (3×3×3 k-mesh, spin-polarised) on 16 vCPUs (AMD EPYC), summing to 19 min.", "r²SCAN single point (14 atoms, 40 k-points): 12 s on 4 vCPUs (AMD EPYC).", "Together these used 7.6 vCPU-hours.", "Its runs, timed or not, include those on the perfect crystal, but not any shared ones behind its element's energy."]}}